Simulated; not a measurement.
{"formula": "LaFeO2(O2)", "space_group": "P-1", "property": "relaxed structure and formation energy", "method": {"name": "r²SCAN+U (U = 2.5 eV on Fe)", "program": "dft", "known_error": "On oxides and halides with a U in our tests, it missed measured formation enthalpies by 0.03 eV per atom and volumes by 1% on average. Its competing phases and elements may have used one too. Put on one zero, their energies agreed within 0.13 meV per atom in nine of ten, but about one magnetic run in fifty ended in another state."}, "notes": ["DFT took every step of the relaxation. No distortion of lower symmetry was looked for, except any that an order of spins or orbitals brings, so the crystal may be unstable against one.", "The hull is built from a list of measured and predicted phases of these elements, in the same method. Most of those were relaxed by a learned potential and then loosely by DFT, which in a few left the potential's cell as it was.", "The energies of the metals with a U, and of O₂, F₂ and Cl₂, each have a shift that is fitted to measured formation enthalpies.", "A label such as O1 counts that element's sites, in the structure's order.", "The formation energy is relative to double hcp La, Fe's fitted energy and O₂'s fitted energy.", "Our list of phases has no other structure of this formula, so none was compared.", "Its gap is called direct or indirect in the zone of the magnetic cell, which is twice as large as the crystal's primitive cell and folds its bands.", "In our tests on oxides, the gap in r²SCAN with a U missed measured ones by 0.5 eV on average, and was about as often too wide as too narrow.", "r²SCAN+U can choose the wrong magnetic order, or give one to a crystal that really has none."], "caution": "Some of these results are doubtful; see the notes after them.", "structure": {"cell": {"a": 3.875, "b": 4.012, "c": 5.809, "alpha": 73.46, "beta": 76.09, "gamma": 65.32}, "sites": [["La", "1a", 0, 0, 0], ["Fe", "1h", 0.5, 0.5, 0.5], ["O", "2i", 0.0115, 0.1627, 0.5276], ["O", "2i", 0.3793, 0.3915, 0.8301]], "relaxed_in": "r²SCAN+U (U = 2.5 eV on Fe)", "before_relaxation": {"source": "a calculated one from the Alexandria database", "space_group": "P-1", "cell": {"a": 3.882, "b": 4.023, "c": 5.916, "alpha": 73.49, "beta": 76.74, "gamma": 65.74}, "sites": [["La", "1a", 0, 0, 0], ["Fe", "1h", 0.5, 0.5, 0.5], ["O", "2i", 0.0115, 0.158, 0.5345], ["O", "2i", 0.376, 0.3916, 0.8314]]}}, "values": {"formation_energy_eV_per_atom": -2.139, "energy_above_hull_meV_per_atom": 234, "band_gap_eV": 2.0, "gap_is_direct": false, "least_direct_gap_eV": 2.26, "density_g_per_cm3": 5.52, "volume_Å3_per_atom": 12.98, "magnetic_order": "antiferromagnetic", "kind_of_order_is_decided_in_this_method": true, "net_moment_μB_per_formula_unit": 0.0, "dimensions_of_bonding": 3, "is_polar": false, "nearest_neighbours_Å": {"O–O": 1.47, "Fe–O": 1.83, "La–O": 2.44}, "neighbours": {"La": "8 O at 2.44 to 2.63 Å [LaO₈ cube; 2 more O at 3.32 Å]", "Fe": "4 O (2 at 1.83 and 2 at 1.89 Å) [FeO₄ square]", "O1": "1 O at 1.47 Å, 1 Fe at 1.89 Å (O–O–Fe 99°) and 1 La at 2.63 Å", "O2": "1 Fe at 1.83 Å and 3 La (1 at 2.44, 1 at 2.52 and 1 at 2.60 Å)"}, "shortest_distances_of_other_pairs_Å": {"La–Fe": 3.52, "La–La": 3.88, "Fe–Fe": 3.88}, "lowest_mixture_of_other_formulas": [{"formula": "LaFeO3", "space_group": "Pnma", "share_of_atoms": 0.833, "formation_energy_eV_per_atom": -2.848, "structure_is_from": "the Materials Project"}, {"formula": "O2", "share_of_atoms": 0.167}], "energy_above_that_mixture_meV_per_atom": 234, "lower_form_from_a_second_start": {"space_group": "C2/m", "cell": {"a": 6.737, "b": 4.017, "c": 5.936, "beta": 106.4}, "sites": [["La", "2a", 0, 0, 0], ["Fe", "2d", 0, 0.5, 0.5], ["O", "4i", 0.0977, 0, 0.4652], ["O", "4i", 0.3782, 0, 0.1731]]}}, "notes_on_the_results": {"notes": ["Through its 8 O, La shares edges with 6 La and 2 Fe, and corners with 4 Fe. Through its 4 O, Fe shares edges with 2 La, and corners with 4 La.", "Started from a learned potential's guess instead, DFT relaxes the crystal into another form, with space group C2/m and 12.84 Å³ per atom, which is 32 meV per atom lower, and which the energy above the hull doesn't count. That form is antiferromagnetic, with moments of up to 3.78 μB within atomic spheres.", "Neighbours in that form: La has 8 O (2 at 2.46, 4 at 2.50 and 2 at 2.65 Å) [LaO₈ cube; 2 more O at 3.42 Å]. Fe has 8 O (2 at 1.88, 4 at 2.14 and 2 at 2.66 Å, the nearest two 180° apart). O1 has 1 O at 1.49 Å, 3 Fe (2 at 2.14 and 1 at 2.66 Å) and 1 La at 2.65 Å. O2 has 1 Fe at 1.88 Å and 3 La (1 at 2.46 and 2 at 2.50 Å). The shortest La–Fe distance is 3.58 Å, La–La 3.92 Å and Fe–Fe 3.92 Å.", "The other values and the later notes are of the crystal, and not of that form.", "Occupations of the d shells' natural orbitals, out of 1 for each spin, with U = 2.5 eV on Fe: Fe, majority 1.00 × 2, 0.99, 0.97, 0.54 and minority 0.97, 0.33, 0.13, 0.12, 0.08.", "The electrons with a U may settle in several states, and this is the lowest that a search found in this cell."]}, "run_times": {"relaxation_and_ground_state": ["The learned potential PET-OMat, first guess at the structure, which DFT may not use (6 atoms): 11 s on 4 vCPUs (AMD EPYC).", "r²SCAN+U single point, 32 runs: from 7 s (6 atoms, 120 k-points, spin-polarised, light settings) to 20 s (12 atoms, 72 k-points, spin-polarised, light settings) on 4 vCPUs (AMD EPYC), summing to 6.6 min.", "r²SCAN+U single point, 13 runs (spin-polarised): from 9 s (24 atoms, 36 k-points, light settings) to 24 s (6 atoms, 528 k-points) on 16 vCPUs, summing to 3.2 min.", "r²SCAN+U relaxation, 4 runs (spin-polarised): from 12 s (6 atoms, 120 k-points, 5 steps) to 18 s (6 atoms, 224 k-points, 8 steps) on 16 vCPUs (AMD EPYC), summing to 60 s.", "r²SCAN+U relaxation (6 atoms, 80 k-points, spin-polarised, 5 steps): 26 s on 4 vCPUs (AMD EPYC).", "r²SCAN+U search for the lowest filling of the orbitals, 2 runs (spin-polarised, light settings): 19 s (12 atoms, 16 k-points) and 30 s (6 atoms, 32 k-points) on 4 vCPUs (AMD EPYC).", "r²SCAN+U single point with band energies, 3 runs (12 atoms, 270 k-points, spin-polarised): from 22 s (bands at 37 k-points) to 31 s (bands at 30 k-points) on 16 vCPUs (AMD EPYC), summing to 82 s.", "Together these used 2.0 vCPU-hours."]}}